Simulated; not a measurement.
{"reaction": "MoCpEt(CO)3 → MoEt(CO)3 + Cp", "what": "Loss of Cp from tricarbonyl(cyclopentadienyl)(ethyl)molybdenum as a radical, in the gas", "ligands": {"Cp": "cyclopentadienyl", "Et": "ethyl", "CO": "carbonyl"}, "about": "Each species is calculated as one uncharged molecule in vacuum, in its lowest form found, whatever its form in a real solid, liquid or vapour. Molecules are chosen to fill series, and some have never been made.", "series": ["Loss of Cp from MoCp(CO)3Z as a radical, in the gas"], "method": {"program": "The DFT code, in Gaussian basis sets, with all electrons and scalar relativity (X2C).", "structures": "Shapes, conformers and spins were searched with the learned potential OrbMol-v2. The lowest few of each spin were then relaxed in PBE0-D3(BJ), which also gave the harmonic vibrations. That used x2c-TZVPPall on C and H, and the energies' basis on other atoms.", "energies": "Single points on those structures, each with a search for lower electronic states, in x2c-TZVPPall (quadruple zeta from K on) with added diffuse functions, and with no counterpoise correction. Open shells are unrestricted, and so is a singlet where that lowers it. Each species has the spin that is lowest in ωB97M-V, which is the main method. ωB97M(2) is a double hybrid. Its second-order term can fail badly for a partly filled d shell, above all in the first row.", "CCSD(T)": "On restricted Hartree–Fock orbitals, in x2c-TZVPPall, plus MP2's change on going to x2c-QZVPPall with added diffuse functions. Hf to Hg instead have cc-pwCVTZ-PP and cc-pwCVQZ-PP, with core potentials. The valence is correlated, with any shells just under it, and the rest is frozen. It isn't extrapolated to a complete basis.", "thermal_terms": "An ideal gas at 1 bar, of rigid rotors with PBE0-D3(BJ)'s unscaled harmonic vibrations. The entropy of modes under about 100 cm⁻¹ is damped by Grimme's formula. Only one conformer counts, so entropies and free energies of floppy molecules are rough. All the methods share these terms, and the spin–orbit shift.", "charges_and_bond_orders": "Intrinsic charges and spin populations come from the DFT code's own form of intrinsic atomic orbitals, and bond orders are Wiberg–Mayer indices in similar orbitals.", "spin_orbit_coupling": "Its shift is that of self-consistent two-component PBE0, in a triple-zeta basis with spin–orbit core potentials on heavy atoms. A light degenerate radical has its first-order lowering instead, and a free F, Cl or Br atom has its hydride's shift plus that lowering (an atom's from the DFT code's built-in PBE atom)."}, "check_against_measurements": "This reaction counts as unchecked, as the check had too few cases like it. On 30 measured transition metals' bond enthalpies (nearly all to F, Cl or methyl, and none of them to Zr or Hf), ωB97M-V is off by a mean of 18 kJ/mol (4.8%), and passes the marks that were set beforehand.", "check_of_the_search": "Of 139 random reactions that were searched again, with 2.5 times the effort and other random starts, 0 of 263 species and 2 of 32 saddles came out over 4 kJ/mol lower. The largest fall in a barrier was 41 kJ/mol (13%). The reaction enthalpies moved by a mean of 0.1 kJ/mol (0.04%). That leaves out 1 whose repeat hadn't ended.", "products_less_reactants": {"enthalpy_at_298_K_kJ_per_mol": {"ωB97M-V": 389.6, "PBE0-D3(BJ)": 366.9, "r²SCAN-D4": 348.9, "ωB97M(2)": 421.2, "CCSD(T)": 406.4}, "agreement": "The 5 values agree on its sign. They span 72 kJ/mol, or 19% of ωB97M-V's.", "its_parts_kJ_per_mol": {"ωB97M-V electronic energy": 411.8, "spin–orbit shift": -0.2, "PBE0-D3(BJ) zero-point energy": -26.9, "heating to 298 K": 4.9}, "PBE0-D3(BJ)_entropy_at_298_K_J_per_mol_K": 220, "ωB97M-V_Gibbs_energy_at_1_bar_kJ_per_mol": {"298 K": 324, "500 K": 279, "700 K": 235}, "D3(BJ)_dispersion's_part_of_PBE0's_value_kJ_per_mol": 23.5}, "the_broken_bond_in_PBE0-D3(BJ)": {"ligand": "Cp", "binds": "by 5 of its 5 possible donor atoms", "distances_Å": {"Mo–C": [2.323, 2.323, 2.357, 2.357, 2.377]}, "sum_of_those_bonds'_orders": 1.19, "ligand's_intrinsic_charge_e": -0.24, "ligand's_Bader_charge_e": -0.33, "electronic_energy_to_part_the_unrelaxed_fragments_kJ_per_mol": 555, "their_relaxation_afterwards_kJ_per_mol": {"the rest": -148, "the ligand": -17}}, "ceilings_on_the_rate": {"method": "A rough ceiling, as no path was searched: the equilibrium constant, times the rate at which the two products would rejoin if every collision of hard spheres 5 Å across did so, and at most kT/h. A barrier to rejoining, a change of spin or the need to line up makes the real rate lower, perhaps by powers of ten. It's the forward rate alone, in the high-pressure limit, so a small molecule at a reactor's pressure can be far slower, and a surface far faster. The rates aren't checked against measurements, and an error of 10 kJ/mol changes one 8-fold at 300 °C. The methods share their entropies, whose error can be tenfold too, and isn't in the spread.", "200 °C": {"log10_of_the_rate_per_s": {"PBE0-D3(BJ)": -19.3, "r²SCAN-D4": -17.3, "ωB97M(2)": -25.3, "CCSD(T)": -23.6}, "spread_across_methods_in_powers_of_ten": 8.0, "in_ωB97M-V": {"set_by": "the products' parting", "ΔH_kJ_per_mol": 390, "log10_of_the_prefactor_of_exp(−ΔH/RT)_per_s": 21.3}}, "300 °C": {"log10_of_the_rate_per_s": {"PBE0-D3(BJ)": -12.2, "r²SCAN-D4": -10.6, "ωB97M(2)": -17.2, "CCSD(T)": -15.8}, "spread_across_methods_in_powers_of_ten": 6.6, "in_ωB97M-V": {"set_by": "the products' parting", "ΔH_kJ_per_mol": 390, "log10_of_the_prefactor_of_exp(−ΔH/RT)_per_s": 21.2}}, "400 °C": {"log10_of_the_rate_per_s": {"PBE0-D3(BJ)": -7.3, "r²SCAN-D4": -5.9, "ωB97M(2)": -11.5, "CCSD(T)": -10.4}, "spread_across_methods_in_powers_of_ten": 5.6, "in_ωB97M-V": {"set_by": "the products' parting", "ΔH_kJ_per_mol": 389, "log10_of_the_prefactor_of_exp(−ΔH/RT)_per_s": 21.1}}}, "species": [{"species": "MoCpEt(CO)3", "name": "tricarbonyl(cyclopentadienyl)(ethyl)molybdenum", "formula": "C10H10MoO3", "spin": "singlet", "spins_tried": ["singlet", "triplet", "quintet"], "starts_relaxed": {"by the learned potential": 46, "by DFT, until clearly higher": 9}, "in_PBE0-D3(BJ)": {"bonds_to_the_centre": [{"ligand": "Cp", "count": 1, "binds": "by 5 of its 5 possible donor atoms", "distances_Å": {"Mo–C": [2.323, 2.323, 2.357, 2.357, 2.377]}, "sum_of_those_bonds'_orders": 1.19, "ligand's_intrinsic_charge_e": -0.24}, {"ligand": "Et", "count": 1, "distances_Å": {"Mo–C": 2.333}, "bond_order": 0.6, "relaxed_force_constant_N_per_m": 120, "ligand's_intrinsic_charge_e": -0.16}, {"ligand": "CO", "count": 3, "distances_Å": {"Mo–C": 1.968}, "bond_order": 0.99, "relaxed_force_constant_N_per_m": 283, "ligand's_intrinsic_charge_e": -0.06}], "angles_degrees": {"C–Mo–C": [72, 79, 106, 131], "C–Mo–Cp": [111, 119, 126]}, "centre's_charge_e": {"intrinsic": 0.58, "Bader": 1.38}, "dipole_moment_D": 3.92, "highest_filled_level_eV": -6.39, "orbital_gap_eV": 5.13, "zero_point_energy_kJ_per_mol": 462.6, "entropy_at_298_K_J_per_mol_K": 500, "strongest_harmonic_infrared_bands_[cm⁻¹,km/mol]": [[517, 72], [595, 75], [828, 74], [2040, 2048], [2115, 693]], "atoms_Å": "Mo 0.000 0.000 0.000; C -0.529 -1.710 1.564; C -1.496 -0.686 1.688; C -2.196 -0.601 0.458; C -1.653 -1.576 -0.424; C -0.619 -2.259 0.264; H 0.176 -2.006 2.325; H -1.678 -0.088 2.567; H -3.015 0.066 0.241; H -1.987 -1.779 -1.429; H -0.018 -3.064 -0.128; C 3.141 0.905 0.933; C 1.979 -0.016 1.236; H 2.870 1.958 1.022; H 3.961 0.724 1.637; H 3.541 0.753 -0.070; H 2.297 -1.057 1.163; H 1.625 0.148 2.255; C 1.478 -0.340 -1.253; O 2.323 -0.592 -1.984; C 0.274 1.817 0.703; O 0.395 2.864 1.151; C -0.537 1.098 -1.543; O -0.852 1.736 -2.441"}}, {"species": "MoEt(CO)3", "name": "tricarbonyl(ethyl)molybdenum", "formula": "C5H5MoO3", "spin": "doublet", "⟨S²⟩_in_ωB97M-V": 0.758, "spins_tried": ["doublet", "quartet", "sextet"], "starts_relaxed": {"by the learned potential": 58, "by DFT, until clearly higher": 7}, "in_PBE0-D3(BJ)": {"bonds_to_the_centre": [{"ligand": "Et", "count": 1, "distances_Å": {"Mo–C": 2.142}, "bond_order": 0.69, "relaxed_force_constant_N_per_m": 170, "ligand's_intrinsic_charge_e": -0.2}, {"ligand": "CO", "count": 2, "distances_Å": {"Mo–C": 1.943}, "bond_order": 1.2, "relaxed_force_constant_N_per_m": 236, "ligand's_intrinsic_charge_e": -0.09}, {"ligand": "CO", "count": 1, "distances_Å": {"Mo–C": 1.978}, "bond_order": 1.11, "relaxed_force_constant_N_per_m": 259, "ligand's_intrinsic_charge_e": -0.09}], "angles_degrees": {"C–Mo–C": [91, 123, 127]}, "centre's_charge_e": {"intrinsic": 0.47, "Bader": 1.29}, "centre's_intrinsic_spin_population": 0.32, "dipole_moment_D": 4.05, "highest_filled_level_eV": -5.82, "orbital_gap_eV": 2.2, "zero_point_energy_kJ_per_mol": 230.4, "entropy_at_298_K_J_per_mol_K": 434, "strongest_harmonic_infrared_bands_[cm⁻¹,km/mol]": [[399, 34], [838, 29], [2006, 1450], [2014, 1242], [2097, 695]], "atoms_Å": "Mo 0.000 0.000 0.000; C -1.234 -0.782 1.976; C -1.787 0.317 1.137; H -0.983 -0.487 2.993; H -1.838 -1.688 1.982; H -0.214 -1.182 1.590; H -2.687 0.089 0.568; H -1.820 1.306 1.592; C 1.783 0.160 0.756; O 2.812 0.288 1.249; C 0.564 0.970 -1.629; O 0.928 1.508 -2.574; C 0.448 -1.706 -0.816; O 0.652 -2.731 -1.293"}}, {"species": "Cp", "name": "cyclopentadienyl radical", "formula": "C5H5", "smiles": "[CH]1C=CC=C1", "spin": "doublet", "⟨S²⟩_in_ωB97M-V": 0.767}], "run_times": ["search over shapes, conformers and spins, with the learned potential OrbMol-v2, 3 runs (10 to 24 atoms): 20 to 305 s each on 4 vCPUs (AMD EPYC).", "PBE0-D3(BJ) relaxations and vibrations, in the DFT code (24 atoms): 1,159 s on 16 vCPUs (AMD EPYC).", "single points in four functionals, with PBE0's charges and bond orders, in the DFT code (24 atoms): 148 s on 16 vCPUs (AMD EPYC).", "PBE0-D3(BJ) relaxations and vibrations, in the DFT code (14 atoms): 888 s on 8 vCPUs (AMD EPYC).", "single points in four functionals, with PBE0's charges and bond orders, in the DFT code (14 atoms): 152 s on 8 vCPUs (AMD EPYC).", "PBE0-D3(BJ) relaxations and vibrations, in the DFT code (10 atoms): 28 s on 4 vCPUs (AMD EPYC).", "single points in four functionals, with PBE0's charges and bond orders, in the DFT code (10 atoms): 54 s on 4 vCPUs (AMD EPYC).", "PBE0 single points without and with spin–orbit coupling, in the DFT code (24 atoms): 22 s on 8 vCPUs (AMD EPYC).", "CCSD(T) in a triple-zeta basis, and MP2 in a quadruple-zeta one, in the DFT code (24 atoms): 54 s on one H200.", "PBE0 single points without and with spin–orbit coupling, in the DFT code, 2 runs (10 to 14 atoms): 14 to 112 s each on 4 vCPUs (AMD EPYC).", "CCSD(T) in a triple-zeta basis, and MP2 in a quadruple-zeta one, in the DFT code, in which at least one calculation stopped for want of memory (14 atoms): 229 s on 16 vCPUs (AMD EPYC).", "CCSD(T) in a triple-zeta basis, and MP2 in a quadruple-zeta one, in the DFT code (14 atoms): 1,012 s on 32 vCPUs (AMD EPYC).", "CCSD(T) in a triple-zeta basis, and MP2 in a quadruple-zeta one, in the DFT code (10 atoms): 66 s on 8 vCPUs (AMD EPYC).", "PBE0-D3(BJ) single points of the two unrelaxed fragments, in the DFT code (14 atoms): 14 s on 8 vCPUs (AMD EPYC)."]}